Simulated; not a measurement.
{"formula": "Rb8Au3Br4Cl", "space_group": "R-3m", "property": "relaxed structure and formation energy", "method": {"name": "r²SCAN+rVV10", "program": "our DFT code"}, "notes": ["A learned potential took the relaxation's first steps, and DFT finished it. No distortion of lower symmetry was looked for, except any that an order of spins or orbitals brings, so the crystal may be unstable against one.", "The values with spin–orbit coupling rest on a further run, with no atom moved. All the others leave it out. In our tests on six compounds, our DFT code and VASP differed by 0.01 eV per atom on average in the coupling's effect on the formation energy.", "The hull is built from a list of measured and predicted phases of these elements, in the same method. Most of those were relaxed by a learned potential and then loosely by DFT, which in a few left the potential's cell as it was.", "In our tests the cohesive energies of 22 transition metals missed by 0.4 eV per atom on average, and a compound carries its elements' errors in proportion.", "A label such as Rb1 counts that element's sites, in the structure's order.", "The formation energy is relative to bcc Rb, fcc Au, solid Br₂ and Cl₂ molecules.", "Our list of phases has no other structure of this formula, so none was compared.", "In our tests on compounds of Rh, Ir, Pd, Pt or Au with oxygen or a halogen, the gap in r²SCAN+rVV10 was typically 30 to 50% narrower than HSE06's, which may itself be too wide."], "caution": "Some of these results are doubtful; see the notes after them.", "structure": {"cell": {"a": 9.618, "c": 23.694}, "sites": [["Rb", "6c", 0, 0, 0.251], ["Rb", "18h", 0.1634, 0.8366, 0.5824], ["Au", "9d", 0.5, 0, 0.5], ["Br", "3a", 0, 0, 0], ["Br", "9e", 0.5, 0, 0], ["Cl", "3b", 0, 0, 0.5]], "relaxed_in": "r²SCAN+rVV10", "before_relaxation": {"source": "a calculated one from the Alexandria database", "space_group": "R-3m", "cell": {"a": 9.913, "c": 24.385}, "sites": [["Rb", "6c", 0, 0, 0.252], ["Rb", "18h", 0.1631, 0.8369, 0.5831], ["Au", "9d", 0.5, 0, 0.5], ["Br", "3a", 0, 0, 0], ["Br", "9e", 0.5, 0, 0], ["Cl", "3b", 0, 0, 0.5]]}}, "values": {"formation_energy_eV_per_atom": -1.325, "energy_above_hull_meV_per_atom": 50, "cohesive_energy_eV_per_atom": 2.91, "band_gap_eV": 3.32, "density_g_per_cm3": 4.28, "volume_Å3_per_atom": 39.55, "magnetic_order": "none", "formation_energy_with_spin_orbit_eV_per_atom": -1.298, "band_gap_with_spin_orbit_eV": 3.23, "dimensions_of_bonding": 3, "is_polar": false, "nearest_neighbours_Å": {"Rb–Cl": 3.35, "Rb–Br": 3.39, "Rb–Au": 3.42}, "neighbours": {"Rb1": "3 Br at 3.39 Å and 3 Au at 3.42 Å", "Rb2": "1 Cl at 3.35 Å, 3 Br (2 at 3.40 and 1 at 3.46 Å) and 2 Au at 3.42 Å [RbClBr₃, with angles of 89, 90, 91 and 180°]", "Au": "6 Rb at 3.42 Å [octahedron]", "Br1": "6 Rb at 3.46 Å [BrRb₆ octahedron]", "Br2": "6 Rb (2 at 3.39 and 4 at 3.40 Å) [BrRb₆ octahedron]", "Cl": "6 Rb at 3.35 Å [ClRb₆ octahedron]"}, "lowest_mixture_of_other_formulas": [{"formula": "RbBr", "space_group": "Pm-3m", "share_of_atoms": 0.5, "formation_energy_eV_per_atom": -1.985, "structure_is_from": "the Materials Project"}, {"formula": "RbAu", "space_group": "Cmcm", "share_of_atoms": 0.375, "formation_energy_eV_per_atom": -0.26, "structure_is_from": "Alexandria"}, {"formula": "RbCl", "space_group": "Pm-3m", "share_of_atoms": 0.125, "formation_energy_eV_per_atom": -2.282, "structure_is_from": "the Materials Project"}], "energy_above_that_mixture_meV_per_atom": 50}, "notes_on_the_results": {"notes": ["The RbBr in the mixture lies 3 meV per atom below its usual form, which is in space group Fm-3m (COD 9009737).", "The RbAu in the mixture lies 20 meV per atom below a measured form, which is in space group Pm-3m (COD 1517938).", "The RbCl in the mixture lies 5 meV per atom below its usual form, which is in space group Fm-3m (COD 9009736).", "No moments survive from a start with parallel spins.", "Whether the band gap is direct is left open, since the calculated cell is nearly 4 copies of a smaller one, whose bands it folds together."], "on_the_method": {"known_error": "On compounds with a large volume per atom in our tests, it missed measured formation enthalpies by 0.06 eV per atom and volumes by 1.7% on average. Its competing phases and elements may have used any of our builds. Put on one zero, their energies agreed within 0.13 meV per atom in nine of ten, but about one magnetic run in fifty ended in another state."}}, "run_times": {"relaxation_and_ground_state": ["The learned potential PET-MAD, first guess at the structure, which DFT may not use (16 atoms): 14 s on 4 vCPUs (Intel Xeon).", "Our DFT code, r²SCAN+rVV10 single point, 2 runs (16 atoms): 11 s (2×2×2 k-mesh) and 15 s (16 k-points, spin-polarised) on 4 vCPUs (Intel Xeon).", "Our DFT code, r²SCAN+rVV10 relaxation, 2 runs (16 atoms): 5 s (4×4×4 k-mesh, 2 steps) and 8 s (16 k-points, 5 steps) on 16 vCPUs.", "Our DFT code, r²SCAN+rVV10 single point with band energies, 2 runs (16 atoms, 16 k-points): 9 s (bands at 26 k-points) and 11 s (bands at 22 k-points) on 16 vCPUs (Intel Xeon).", "Our DFT code, r²SCAN+rVV10+SOC single point with band energies (16 atoms, 2×2×2 k-mesh, bands at 8 k-points): 10 s on 16 vCPUs (Intel Xeon).", "Together these used 14 vCPU-minutes."]}}